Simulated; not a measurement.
{"formula": "Rb4Ge(P2S6)2", "space_group": "C2/c", "property": "relaxed structure and ground state", "method": {"name": "LDA", "program": "dft", "in_general": "The crystal is relaxed with density functional theory in a plane-wave PAW code, using LDA, the local density approximation, with spin. DFT starts from a learned potential's guess (PET-MAD or PET-OMat) where that lies near the starting structure, and from the starting structure too where the guess goes far. A few collinear magnetic orders are tried wherever a moment survives, and the relaxation keeps the starting symmetry unless such an order lowers it. All this is at 0 K, for perfectly ordered crystals, without zero-point energy, spin–orbit coupling, a Hubbard U or long-range dispersion forces.", "caveats": ["Its PAW files were made for PBE, and in tests two programs' LDA formation energies typically differed by 0.01 eV per atom, and by 0.02 in oxides."]}, "structure": {"cell": {"a": 11.693, "b": 7.817, "c": 22.989, "beta": 99.09}, "sites": [["Rb", "8f", 0.0868, 0.0864, 0.1883], ["Rb", "8f", 0.1881, 0.4737, 0.5473], ["Ge", "4e", 0, 0.5406, 0.25], ["P", "8f", 0.0919, 0.2877, 0.8742], ["P", "8f", 0.1506, 0.4396, 0.3843], ["S", "8f", 0.0425, 0.3, 0.422], ["S", "8f", 0.0745, 0.3293, 0.6785], ["S", "8f", 0.0728, 0.2094, 0.953], ["S", "8f", 0.1477, 0.377, 0.2923], ["S", "8f", 0.1876, 0.1543, 0.826], ["S", "8f", 0.1854, 0.0612, 0.5782]], "relaxed_in": "LDA", "starting_structure": "a measured one from the Crystallography Open Database", "before_relaxation": {"space_group": "C2/c", "cell": {"a": 12.322, "b": 8.046, "c": 23.574, "beta": 100.62}, "sites": [["Rb", "8f", 0.0935, 0.0725, 0.1861], ["Rb", "8f", 0.1882, 0.4802, 0.5482], ["Ge", "4e", 0, 0.5259, 0.25], ["P", "8f", 0.0905, 0.2996, 0.8719], ["P", "8f", 0.146, 0.4361, 0.3837], ["S", "8f", 0.0431, 0.303, 0.4194], ["S", "8f", 0.0674, 0.343, 0.6817], ["S", "8f", 0.0683, 0.2154, 0.9465], ["S", "8f", 0.1393, 0.3682, 0.2941], ["S", "8f", 0.1826, 0.1726, 0.8266], ["S", "8f", 0.1983, 0.0642, 0.5784]]}}, "values": {"volume_Å3_per_atom": 24.7, "density_g_per_cm3": 2.95, "formation_energy_eV_per_atom": -0.704, "band_gap_eV": 1.89, "least_direct_gap_eV": 1.92, "magnetic_order": "none"}, "measured": ["Measured at an unlisted temperature: a = 12.322 Å, b = 8.046 Å, c = 23.574 Å and β = 100.62° (Morris et al., Journal of the American Chemical Society, 2012; COD 4119039). The relaxed volume is 9.7% smaller. In the measured cell, the relaxed fractional coordinates put every atom within 0.17 Å of its measured place."], "notes_on_the_results": {"notes": ["Relaxed Rb₄Ge(P₂S₆)₂: space group C2/c, 42 atoms in the primitive cell, 24.70 Å³ per atom, 2.95 g/cm³", "Neighbours: Rb1 has 9 S at 3.16 to 3.71 Å [1 more S at 4.18 Å]. Rb2 has 10 S at 3.30 to 3.78 Å. Ge has 4 S (2 at 2.22 and 2 at 2.24 Å) [GeS₄ tetrahedron, angles 102 to 126°]. P1 and P2 have 3 S at 1.96 to 2.17 Å and 1 P at 2.24 Å. S1 and S5 have 1 P at 1.97 to 1.99 Å and 4 Rb at 3.21 to 3.78 Å. S2 has 1 P at 2.15 Å, 1 Ge at 2.22 Å (P–S–Ge 93°) and 2 Rb at 3.26 and 3.66 Å. S3 and S6 have 1 P at 1.96 to 1.98 Å and 3 Rb at 3.16 to 3.68 Å. S4 has 1 P at 2.17 Å, 1 Ge at 2.24 Å (P–S–Ge 101°) and 3 Rb (1 at 3.29, 1 at 3.48 and 1 at 3.64 Å). The shortest Rb–P distance is 3.71 Å and Rb–Rb 3.74 Å.", "Formation energy: −0.704 eV per atom, from bcc Rb (space group Im-3m), Ge (space group Fd-3m), black P (space group Cmce; measured enthalpies usually start from red P or else from white P, which lies higher) and orthorhombic S₈ (space group Fddd).", "Magnetism: no moments survive from a start with parallel spins.", "Band gap (LDA): 1.89 eV, indirect, from a point near k = (0.38, 0, −0.58) to a point near k = (0, 0.17, 0). At their nearest, the two edges' k-points lie 0.27 Å⁻¹ apart. The least direct gap is 1.92 eV, at Γ. Here k is in the reciprocal axes of the conventional cell."]}, "run_times": {"this_calculation": ["The learned potential PET-MAD, first guess at the structure, which DFT may not use (42 atoms): 11 s on 4 vCPUs (Intel Xeon).", "LDA single point, 2 runs (42 atoms): 8 s (9 k-points, spin-polarised) and 62 s (48 k-points) on 16 vCPUs.", "LDA relaxation (42 atoms, 9 k-points, 10 steps): 82 s on 16 vCPUs (Intel Xeon).", "LDA single point with band energies, 3 runs (42 atoms, 12 k-points): from 14 s (bands at 15 k-points) to 23 s (bands at 24 k-points) on 16 vCPUs (AMD EPYC), summing to 57 s.", "Together these used 56 vCPU-minutes."]}}